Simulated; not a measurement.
{"fragment": "CH2CF2", "formula": "C2H2F2", "face": "Ir(100)", "about": "Part of a network of reactions for the thermal atomic layer deposition of Ir on itself. The slab was cut from the crystal at rev-vdW-DF2's lattice (a = 3.859 Å), and is 7.7 Å thick, with its lowest 60% of atoms held. In rev-vdW-DF2 its surface energy is 22% above that of the lowest face that was tried, (111). In rev-vdW-DF2's tests of this slab with Cl, CO and an adatom, a finer k-mesh than the energies' moved an energy of adsorption by up to 0.009 eV (0.5%), a wider cell (where the site was the same) by 0.02 eV (0.9%), and more held layers by 0.06 eV (3.3%), where the percentages are of those energies' mean size. This face is as it was cut. A real clean Ir(100) takes on a denser, nearly hexagonal top layer, which many adsorbates undo, and which wasn't calculated.", "method": "Plane-wave PAW DFT. rev-vdW-DF2 made the structures and vibrations, from starts that learned potentials proposed, and r²SCAN+rVV10, optB88-vdW and RPBE are single points on those structures. optB88-vdW is close kin to rev-vdW-DF2, so their agreement shows little, and RPBE has no dispersion, so it binds large fragments too weakly. A star marks what is adsorbed. Each fragment is alone in its cell on a clean face, where a film that grows is crowded and rough. Energies are electronic, with no zero-point energy unless they say so. The slab is Ir80, with its lowest 48 atoms held, in a cell of 1.19 nm² by 22.5 Å, with a dipole correction. Its k-mesh is 2×2 shifted for structures and 3×3 shifted for energies, which are extrapolated from a Gaussian smearing of 0.2 eV. Each energy had a search for lower electronic states. rev-vdW-DF2's also tested for a magnet, and the other methods have spin only where it found one. Free molecules and solids were relaxed in rev-vdW-DF2 too, in cells and meshes of their own, and each method has one cutoff for them and the slab. Atoms count as bonded within 1.22 times the sum of their covalent radii plus 0.1 Å, and hollows of different stacking aren't told apart. Wavenumbers are with the slab held still, so by the reduced mass the stretch of a bond to one of its atoms is too low, by up to about half where that atom is much the lighter.", "search": "The learned potential PET-MAD relaxed 112 starts, which were made by docking it at random sites. It then tried 64 changes to the lowest. Another learned potential relaxed 144 more starts. DFT relaxed 4 of the proposed structures.", "known_errors": ["Against 9 binding energies of H, O and small molecules on Ru, Rh and Ir, derived from measurements, the mean absolute error was 0.33 eV (29% of the mean size) in rev-vdW-DF2, 0.49 (43%) in r²SCAN+rVV10, 0.33 (29%) in optB88-vdW and 0.29 (25%) in RPBE. In rev-vdW-DF2, all of them were too strong. RPBE's error is mostly that of NH₃ and two alkanes, which it binds too weakly or not at all. In rev-vdW-DF2, 7 differences between them of over 0.2 eV (0.61 on average) were 25% off, and 100% had the right sign. So rev-vdW-DF2 missed our pass mark (0.2 eV and 25%, with differences under 50% off and 85% right in sign). Trends between faces are barely tested. No measured case had a halogen, a precursor or a large ligand, or was on Mo or a compound.", "A random 75 early fragments were searched again, about three times as hard and from another seed. In rev-vdW-DF2 that found a state over 0.1 eV lower (3% of a mean formation energy) in 6 of them, by at most 0.8 eV. The larger ones among them had had about 50 to 65 starts on PET-MAD, where later ones have 112."], "first_starts_that_became_something_else_on_PET-MAD": {"CH2C* + 2 F*": 2, "CH* + CF* + F* + H*": 2, "CH2* + CF* + F*": 1, "CH2CF* + F*": 1}, "adsorption_energy_eV": {"reaction": "CH2CF2(g) → CH2CF2*", "rev-vdW-DF2": -1.66, "r²SCAN+rVV10": -1.94, "optB88-vdW": -1.65, "RPBE": -0.8, "range": "1.14 eV, 75% of their mean size (0.29 eV without RPBE)", "signs": "agree"}, "formation_energy_eV": {"reaction": "2 CH4(g) + 2 HF(g) → CH2CF2* + 4 H2(g)", "rev-vdW-DF2": 2.07, "r²SCAN+rVV10": 2.11, "optB88-vdW": 2.02, "RPBE": 3.23, "range": "1.21 eV, 51% of their mean size (0.09 eV without RPBE)", "signs": "agree"}, "desorption": {"about": "Whole, by detailed balance with an ideal gas, assuming that every collision sticks with no barrier, on 15 sites a nm². It may react sooner. The adsorbate's atoms vibrate harmonically on a rigid slab, with imaginary modes and those under 50 cm⁻¹ raised to that, which understates the entropy of what is loosely bound.", "°C": [200, 300, 400], "rev-vdW-DF2_zero_point_change_on_adsorbing_eV": 0.01, "free_energy_of_adsorption_at_10_Pa_eV": {"rev-vdW-DF2": [-0.37, -0.11, 0.15], "r²SCAN+rVV10": [-0.65, -0.39, -0.13], "optB88-vdW": [-0.37, -0.1, 0.16], "RPBE": [0.48, 0.75, 1.0]}, "log10_rate_constant_per_s": {"rev-vdW-DF2": [0.0, 3.0, 5.0], "r²SCAN+rVV10": [-3.0, 0.5, 2.9], "optB88-vdW": [0.1, 3.0, 5.1], "RPBE": [9.2, 10.5, 11.4], "range": [12.2, 10.0, 8.5], "range_without_RPBE": [3.1, 2.5, 2.2]}}, "in_rev-vdW-DF2": {"bonded": "C to 1 Ir (×2)", "bonds_to_the_slab_Å": {"C1–Ir(s)": [2.13], "C4–Ir(s)": [2.1]}, "own_bonds_Å": {"C1–H2": 1.1, "C1–H3": 1.1, "C1–C4": 1.5, "C4–F5": 1.38, "C4–F6": 1.38}, "bader_charge_e": -0.27, "bader_charges_e": {"C1": -0.11, "H2": 0.06, "H3": 0.06, "C4": 0.98, "F5": -0.63, "F6": -0.63}, "work_function_eV": {"clean": 5.81, "with_it": 5.82}, "d_band_centre_of_the_bonded_atoms_when_clean_eV": -2.02, "largest_move_of_a_slab_atom_Å": 0.07, "wavenumbers_cm-1": "36 89 111 215 222 398 431 518 659 661 852 894 1038 1104 1104 1356 2967 3040", "structure_Å": "C1 0.00 0.00 2.10; H2 0.39 -0.91 2.57; H3 0.40 0.91 2.57; C4 -1.50 0.00 2.09; F5 -2.03 -1.09 2.74; F6 -2.02 1.11 2.74; Ir(s) 0.63 0.00 0.06; Ir(s) -2.07 0.00 0.06"}, "run_times": ["a search for a fragment's poses with the learned potential PET-MAD (86 atoms): 459 s on 16 vCPUs (AMD EPYC).", "relaxations with a learned potential, and not DFT (86 atoms): 23 s on one shared H100.", "rev-vdW-DF2 relaxation of a slab, 5 runs (80 to 86 atoms): 58 to 208 s each on 16 vCPUs (AMD EPYC, Intel Xeon).", "rev-vdW-DF2 single point on a slab, with a search for lower electronic states, 3 runs (80 to 86 atoms): 42 to 414 s each on 16 vCPUs (AMD EPYC).", "r²SCAN+rVV10 single point on a slab, with a search for lower electronic states, 2 runs (80 to 86 atoms): 184 to 440 s each on 16 vCPUs (AMD EPYC, Intel Xeon).", "optB88-vdW single point on a slab, with a search for lower electronic states, 2 runs (80 to 86 atoms): 99 to 228 s each on 16 vCPUs (Intel Xeon).", "RPBE single point on a slab, with a search for lower electronic states, 2 runs (80 to 86 atoms): 82 to 84 s each on 16 vCPUs (Intel Xeon).", "rev-vdW-DF2 force constants of an adsorbate by finite differences in the DFT code (86 atoms): 3,868 s on 16 vCPUs (Intel Xeon)."]}